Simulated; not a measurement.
{"formula": "CsCaH3", "space_group": "Pm-3m", "property": "Bader charges", "method": {"name": "r²SCAN, with Bader's analysis of the density", "program": "our DFT code", "known_error": "In our tests on over 100 crystals, our DFT code's and VASP's mean charges of an element differed by 0.01 e in the median, and by about 0.3 e at most, in perchlorates, where our DFT code's match a calculation with all the electrons."}, "notes": ["A Bader charge is not an oxidation state: in a salt it's usually smaller, and in an alloy it also counts how the atoms share the space.", "Our own script averages the atoms' charges, and gives any maximum of the density on a bond between two like atoms of a non-metal or metalloid to those atoms.", "The remaining notes are on the crystal's structure and ground state.", "The gap in r²SCAN is typically 20 to 30% too narrow, by our tests."], "caution": "The crystal's structure or ground state is in some doubt; see the notes after the results.", "values": {"mean_charges_e": {"Cs": 0.75, "Ca": 1.52, "H": -0.76}, "mean_basin_volumes_Å3": {"Cs": 36.5, "Ca": 14.7, "H": 15.5}}, "structure": {"cell": {"a": 4.603}, "sites": [["Cs", "1a", 0, 0, 0], ["Ca", "1b", 0.5, 0.5, 0.5], ["H", "3c", 0, 0.5, 0.5]], "relaxed_in": "r²SCAN", "starting_structure": "a calculated one from the Materials Project"}, "ground_state": {"method": "r²SCAN", "program": "our DFT code", "energy_above_hull_meV_per_atom": 6, "magnetic_order": "none"}, "repeats": [{"of": "Bader's analysis", "report": ["The program critic2 divided VASP's r²SCAN density of our DFT code's structure among the atoms by Bader's method.", "Bader charges, in e, as each element's mean: Cs +0.75, Ca +1.51 and H −0.75."]}], "notes_on_the_results": {"notes": ["The remaining notes are on the crystal's structure and ground state.", "Learned potentials relaxed some other structures of this formula and put them higher, and DFT didn't calculate them, so one may still be lower."]}, "run_times": {"this_property": ["Our DFT code, r²SCAN single point with Bader charges (5 atoms, 500 k-points): 3 s on 4 vCPUs (AMD EPYC)."]}}